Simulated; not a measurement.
{"formula": "MoSe2", "space_group": "P6_3/mmc", "property": "a dopant's or impurity's charge states, levels and formation energy", "of": {"defect": "Zr on Mo's site"}, "series": ["Guests on Mo's site in MoSe2 (P6_3/mmc)", "Zr on Mo's site in different crystals"], "results": {"r²SCAN+rVV10": {"method": {"name": "r²SCAN+rVV10 supercell at one k-point, searched from several starting structures in PBEsol, corrected for its size, and set against HSE06's band edges, with the energies of the states that are stable or nearly so from a larger supercell of 114 atoms at four k-points", "program": "VASP 6.6.1 for the supercells and the alignment of the band edges, and our DFT code for the host's permittivities, gap in HSE06 and competing phases, with our own scripts for the search, the relaxations and the size correction", "known_error": "As it's run here, against 33 measured levels of 4d and 5d metals on a site (21 in Si or Ge), this method was 0.18 eV off on average, or 14% of the gap (35% at worst), and mostly too high, where guessing mid-gap is 26% off. Any that it didn't find in the gap (5) count as at its edge. That passed our mark. The tests of the method as it's run here weren't blind: the calculation, and our rules for which values count, were refined after results on those cases had been seen, though nothing was fitted to them. Formation energies were checked only for 8 interstitial 3d metals in Si, and were 0.43 eV (16%) from measured ones on average, and mostly too low.", "formation_energies": "They are VASP's, all shifted by under 0.01 eV, which is our DFT code's difference from it on single points at a charge of −2, each with its own elements. That is because VASP's PAW files here are lighter."}, "values": {"host_band_gap_in_HSE06_eV": 1.39, "stable_charges": [0, -1, -2], "transition_levels": [{"charges": "0/-1", "above_valence_band_eV": 0.29, "below_conduction_band_eV": 1.1}, {"charges": "-1/-2", "above_valence_band_eV": 0.61, "below_conduction_band_eV": 0.78}], "formation_energy_with_fermi_level_at_valence_band_top_eV": {"+1": 1.89, "0": 1.53, "-1": 1.82, "-2": 2.44}, "formation_energy_with_fermi_level_in_mid_gap_eV": 1.05, "growth_for_these_energies": {"favours_the_defect": "most", "chemical_potentials_from_elements_at_0_K_eV": {"Zr": -2.45, "Mo": 0.0}, "in_equilibrium_with": ["solid ZrSe₂ from the Materials Project"]}, "unpaired_electrons": {"0": null, "-1": 1, "-2": 0}, "capture_of_a_carrier": {"check_of_the_relaxation_energy": {"method": "r²SCAN+rVV10 in VASP, on its own structures, corrected for each cell's size", "in_the_first_supercell_at_one_k_point_eV": 0.02, "in_114_atoms_with_four_k_points_eV": 0.01}, "charge_before": -1, "captures": "electron", "zero_phonon_line_eV": 0.78, "relaxation_energy_eV": 0.02, "mean_phonon_energy_meV": null, "huang_rhys_factor": null, "classical_barrier_to_nonradiative_capture_eV": null, "emission_peak_if_radiative_eV": 0.76, "emission_width_at_300_K_eV": 0.08}}, "bader_charges": {"method": "Bader's partition of r²SCAN+rVV10's density in our DFT code, on VASP's structures and spins, in units of e. They are usually much smaller than formal charges.", "by_the_cell's_charge": {"0": {"guest": 1.78, "atom_that_it_replaces": 1.07, "nearest_neighbours": [{"element": "Se", "count": 6, "mean_charge": -0.66, "in_the_perfect_crystal": -0.53}]}, "−1": {"guest": 1.75, "atom_that_it_replaces": 1.07, "nearest_neighbours": [{"element": "Se", "count": 6, "mean_charge": -0.69, "in_the_perfect_crystal": -0.53}]}, "−2": {"guest": 1.73, "atom_that_it_replaces": 1.07, "nearest_neighbours": [{"element": "Se", "count": 6, "mean_charge": -0.72, "in_the_perfect_crystal": -0.53}]}}}, "second_code": {"method": "Our DFT code repeated the stable states in r²SCAN+rVV10 as single points on VASP's structures and spins, with its own PAW files and its own energies of the elements. It then searched each for a lower electronic state, with the spin free and the atoms held. The structures, the band edges, any change in a larger supercell and any hydrogen-like estimate are taken from the first calculation, so those aren't checked.", "levels_above_valence_band": {"(0/−1)": {"VASP_eV": 0.29, "dft_eV": 0.29, "difference_as_percent_of_the_gap": 0.1}, "(−1/−2)": {"VASP_eV": 0.61, "dft_eV": 0.62, "difference_as_percent_of_the_gap": 0.3}}, "formation_energy_from_the_elements_in_mid_gap": {"VASP_eV": -1.41, "dft_eV": -1.41, "difference_as_percent": 0.1}, "search_by_charge": {"0": "It found no state more than 0.05 eV lower.", "−1": "It found no state more than 0.05 eV lower.", "−2": "It found no state more than 0.05 eV lower."}}, "g0w0": {"method": "Our DFT code ran G₀W₀ from r²SCAN, without spin–orbit coupling, on the host's own cell, with a k-mesh of 5×5×2, and on the defect's closed shells, with the supercell's 54 sites and one k-point. A closed shell's quasiparticle gives the level with the atoms held, and our own code corrects that for the cell's size, taking its charge as a point. It also adds the change that treating the layers as dielectric slabs makes to r²SCAN+rVV10's level in that cell. VASP's energy of the relaxation that follows is added where an electron leaves, and subtracted where one arrives. A level that takes several electrons at once is the mean of its steps. These levels weren't converged in the cell's size or checked against measurements, and a d or f level can depend strongly on the functional from which G₀W₀ starts.", "host's_gap_eV": 1.3, "levels": {"(0/−1)": {"r²SCAN+rVV10's_level_as_percent_of_HSE06's_gap": 21, "G₀W₀'s_level_above_its_valence_band_eV": 0.24, "as_percent_of_its_gap": 18, "steps": [{"from_charge": 0, "to_charge": -1, "G₀W₀'s_level_with_the_atoms_held_eV": 0.21, "r²SCAN+rVV10's_relaxation_energy_eV": 0.01, "change_in_a_larger_supercell_eV": 0.04}]}, "(−1/−2)": {"r²SCAN+rVV10's_level_as_percent_of_HSE06's_gap": 44, "G₀W₀'s_level_above_its_valence_band_eV": 0.58, "as_percent_of_its_gap": 45, "steps": [{"from_charge": -2, "to_charge": -1, "G₀W₀'s_level_with_the_atoms_held_eV": 0.55, "r²SCAN+rVV10's_relaxation_energy_eV": 0.01, "change_in_a_larger_supercell_eV": 0.02}]}}}}, "HSE06": {"method": {"name": "HSE06 supercell at one k-point, with the atoms relaxed from where r²SCAN+rVV10 left them after a search in PBEsol, and also from where the other hybrid did, and corrected for its size, with r²SCAN+rVV10's changes of energy in a larger supercell of 114 atoms at four k-points", "program": "Our DFT code, after the semilocal runs in VASP 6.6.1, with our own scripts for the search, the relaxations and the size correction", "known_error": "As it's run here, against 33 measured levels of 4d and 5d metals on a site (21 in Si or Ge), this method was 0.12 eV off on average, or 10% of the gap (32% at worst), and mostly too high, where guessing mid-gap is 26% off. Any that it didn't find in the gap (6) count as at its edge. That passed our mark. The tests of the method as it's run here weren't blind: the calculation, and our rules for which values count, were refined after results on those cases had been seen, though nothing was fitted to them."}, "values": {"host_band_gap_eV": 1.41, "stable_charges": [0, -1, -2], "transition_levels": [{"charges": "0/-1", "above_valence_band_eV": 0.19, "below_conduction_band_eV": 1.22}, {"charges": "-1/-2", "above_valence_band_eV": 0.51, "below_conduction_band_eV": 0.9}], "capture_of_a_carrier": {"check_of_the_relaxation_energy": {"method": "r²SCAN+rVV10 in VASP, on its own structures, corrected for each cell's size", "in_the_first_supercell_at_one_k_point_eV": 0.02, "in_114_atoms_with_four_k_points_eV": 0.01}, "charge_before": -1, "captures": "electron", "zero_phonon_line_eV": 0.9, "relaxation_energy_eV": 0.03, "mean_phonon_energy_meV": null, "huang_rhys_factor": null, "classical_barrier_to_nonradiative_capture_eV": null, "emission_peak_if_radiative_eV": 0.87, "emission_width_at_300_K_eV": 0.1}}}, "DD-RSH-CAM": {"method": {"name": "DD-RSH-CAM supercell at one k-point, with the atoms relaxed from where r²SCAN+rVV10 left them after a search in PBEsol, and also from where the other hybrid did, and corrected for its size, with r²SCAN+rVV10's changes of energy in a larger supercell of 114 atoms at four k-points", "program": "Our DFT code, after the semilocal runs in VASP 6.6.1, with our own scripts for the search, the relaxations and the size correction", "known_error": "As it's run here, against 31 measured levels of 4d and 5d metals on a site (21 in Si or Ge), this method was 0.17 eV off on average, or 13% of the gap (32% at worst), and mostly too high, where guessing mid-gap is 25% off. Any that it didn't find in the gap (6) count as at its edge. That passed our mark. It gave no value for 2 more. The tests of the method as it's run here weren't blind: the calculation, and our rules for which values count, were refined after results on those cases had been seen, though nothing was fitted to them."}, "values": {"host_band_gap_eV": 1.38, "stable_charges": [0, -1, -2], "transition_levels": [{"charges": "0/-1", "above_valence_band_eV": 0.22, "below_conduction_band_eV": 1.16}, {"charges": "-1/-2", "above_valence_band_eV": 0.52, "below_conduction_band_eV": 0.86}], "capture_of_a_carrier": {"check_of_the_relaxation_energy": {"method": "r²SCAN+rVV10 in VASP, on its own structures, corrected for each cell's size", "in_the_first_supercell_at_one_k_point_eV": 0.02, "in_114_atoms_with_four_k_points_eV": 0.01}, "charge_before": -1, "captures": "electron", "zero_phonon_line_eV": 0.86, "relaxation_energy_eV": 0.02, "mean_phonon_energy_meV": null, "huang_rhys_factor": null, "classical_barrier_to_nonradiative_capture_eV": null, "emission_peak_if_radiative_eV": 0.85, "emission_width_at_300_K_eV": 0.07}}}}, "agreement": "The functionals r²SCAN+rVV10, HSE06 and DD-RSH-CAM agree that this defect can turn negative (an acceptor level), and that it is stable at a charge of 0, −1 and −2. A level counts here however deep it is, and needn't dope the crystal. Of the levels that can be compared, (0/−1) differs most: r²SCAN+rVV10, HSE06 and DD-RSH-CAM put it 21%, 13% and 16% of the way up their gaps, and differ by 8% of the gap. These results aren't independent: the hybrids start from r²SCAN+rVV10's structures and spins, or from each other's, and try no other charge, and r²SCAN+rVV10 takes HSE06's band edges.", "formation_energy_from_the_elements_in_mid_gap": {"about": "The guest comes from its element at 0 K, and any atom that it replaces returns to its own, so no compound limits their chemical potentials. The Fermi level is in the middle of HSE06's gap, and each method has its own lowest charge there. The elements have r²SCAN's structures and magnetic orders in each method, but for weak moments and moves worth under 0.05 eV, and any change that r²SCAN found in a larger supercell is added in each. Unless it's noted otherwise, the r²SCAN and rev-vdW-DF2 values are VASP's, shifted by our DFT code's difference from it on single points in r²SCAN. The HSE06 value comes from the same code and supercells as its levels, with no dispersion forces. The rev-vdW-DF2 value comes from single points in VASP on r²SCAN's structures and spins, at each charge within 0.5 eV of the lowest in r²SCAN. HSE06's and rev-vdW-DF2's formation energies haven't been checked against measurements. HSE06's value rests on elemental Mo and Zr, and a hybrid is poorly suited to a metal with partly filled d bands.", "r²SCAN+rVV10": {"program": "VASP, shifted towards our DFT code", "charge": -2, "energy_eV": -1.41}, "HSE06": {"program": "our DFT code", "charge": -2, "energy_eV": -1.57, "by_charge_with_fermi_level_at_valence_band_top_eV": {"0": -0.86, "−1": -0.67, "−2": -0.16}}, "rev-vdW-DF2": {"program": "VASP, shifted towards our DFT code", "charge": -2, "energy_eV": -1.23}, "agreement": {"on_the_sign": "they agree", "spread_eV": 0.34, "spread_as_percent_of_the_mean_size": 24}}, "explaining_quantities": {"about": "These are for the first supercell, and the charges that came out stable, except those whose energy is only an estimate. Each functional relaxes from the last one's structure, and stops once it's predicted to gain under 8 meV more (16 in r²SCAN, after its first step), so distances may be a few hundredths of an Å off its own minimum, or still the last one's. One k-point can split bonds that should be equal, by as much as 6% for a soft centre in a narrow gap, and so a splitting of that size doesn't show a real distortion. A guest's move off its site may be false too. Orbitals are Kohn–Sham ones at the supercell's one k-point, which misses the band edges, and count from that functional's own valence-band top with no correction for the cell's charge, so they aren't transition levels. The nearest atoms needn't all be bonded.", "host_band_edges_on_r²SCAN+rVV10's_structure_with_the_mean_potentials_aligned": {"r²SCAN+rVV10": {"valence_band_top_eV": 0.0, "conduction_band_bottom_eV": 0.98}, "HSE06": {"valence_band_top_eV": -0.24, "conduction_band_bottom_eV": 1.15}}, "host_static_permittivity_in_r²SCAN_principal_values": [6.8, 16.4, 16.4], "r²SCAN+rVV10": {"moments_and_shares": "within VASP's atomic spheres", "nearest_atoms_of_the_replaced_atom_Å": {"Se": [2.52, 2.52, 2.53, 2.53, 2.53, 2.53]}, "by_charge": {"0": {"is_settled": false, "no_atom_moved_in_this_functional": true, "nearest_atoms_Å": {"Se": [2.61, 2.61, 2.63, 2.63, 2.63, 2.63]}, "guest_off_its_site_Å": 0.02, "largest_move_of_a_host_atom_Å": 0.11, "the_cell's_moment_μB": 0, "highest_filled_orbital": {"eV": -0.19, "percent_on_the_guest": 6}, "lowest_empty_orbital": {"eV": 0.02, "percent_on_the_guest": 7}}, "-1": {"no_atom_moved_in_this_functional": true, "nearest_atoms_Å": {"Se": [2.62, 2.62, 2.63, 2.63, 2.64, 2.64]}, "guest_off_its_site_Å": 0.01, "largest_move_of_a_host_atom_Å": 0.11, "the_cell's_moment_μB": 1, "moment_on_the_guest_μB": 0.07, "highest_filled_orbital": {"eV": 0.07, "percent_on_the_guest": 8}, "lowest_empty_orbital": {"eV": 0.26, "percent_on_the_guest": 9}}, "-2": {"no_atom_moved_in_this_functional": true, "nearest_atoms_Å": {"Se": [2.62, 2.62, 2.63, 2.63, 2.64, 2.64]}, "guest_off_its_site_Å": 0.01, "largest_move_of_a_host_atom_Å": 0.11, "the_cell's_moment_μB": 0, "highest_filled_orbital": {"eV": 0.38, "percent_on_the_guest": 9}, "lowest_empty_orbital": {"eV": 1.23, "percent_on_the_guest": 0}}}}, "HSE06": {"moments_and_shares": "Hirshfeld's and Voronoi's, in our DFT code", "nearest_atoms_of_the_replaced_atom_Å": {"Se": [2.51, 2.51, 2.51, 2.51, 2.52, 2.52]}, "by_charge": {"0": {"nearest_atoms_Å": {"Se": [2.6, 2.6, 2.62, 2.62, 2.63, 2.63]}, "guest_off_its_site_Å": 0.02, "largest_move_of_a_host_atom_Å": 0.12, "the_cell's_moment_μB": 0, "highest_filled_orbital": {"eV": -0.29, "percent_on_the_guest": 3}, "lowest_empty_orbital": {"eV": 0.34, "percent_on_the_guest": 10}}, "-1": {"nearest_atoms_Å": {"Se": [2.6, 2.6, 2.63, 2.63, 2.64, 2.64]}, "guest_off_its_site_Å": 0.04, "largest_move_of_a_host_atom_Å": 0.12, "the_cell's_moment_μB": 1, "moment_on_the_guest_μB": 0.1, "highest_filled_orbital": {"eV": 0.05, "percent_on_the_guest": 8}, "lowest_empty_orbital": {"eV": 0.66, "percent_on_the_guest": 10}}, "-2": {"no_atom_moved_in_this_functional": true, "nearest_atoms_Å": {"Se": [2.61, 2.61, 2.62, 2.62, 2.62, 2.62]}, "guest_off_its_site_Å": 0.01, "largest_move_of_a_host_atom_Å": 0.11, "the_cell's_moment_μB": 0, "highest_filled_orbital": {"eV": 0.4, "percent_on_the_guest": 9}, "lowest_empty_orbital": {"eV": 1.59, "percent_on_the_guest": 0}}}}, "DD-RSH-CAM": {"moments_and_shares": "Hirshfeld's and Voronoi's, in our DFT code", "nearest_atoms_of_the_replaced_atom_Å": {"Se": [2.51, 2.51, 2.52, 2.52, 2.52, 2.52]}, "by_charge": {"0": {"no_atom_moved_in_this_functional": true, "nearest_atoms_Å": {"Se": [2.6, 2.6, 2.62, 2.62, 2.63, 2.63]}, "guest_off_its_site_Å": 0.02, "largest_move_of_a_host_atom_Å": 0.12, "the_cell's_moment_μB": 0, "highest_filled_orbital": {"eV": -0.26, "percent_on_the_guest": 4}, "lowest_empty_orbital": {"eV": 0.37, "percent_on_the_guest": 10}}, "-1": {"no_atom_moved_in_this_functional": true, "nearest_atoms_Å": {"Se": [2.6, 2.6, 2.62, 2.62, 2.62, 2.62]}, "guest_off_its_site_Å": 0.01, "largest_move_of_a_host_atom_Å": 0.11, "the_cell's_moment_μB": 1, "moment_on_the_guest_μB": 0.08, "highest_filled_orbital": {"eV": 0.05, "percent_on_the_guest": 8}, "lowest_empty_orbital": {"eV": 0.61, "percent_on_the_guest": 9}}, "-2": {"no_atom_moved_in_this_functional": true, "nearest_atoms_Å": {"Se": [2.61, 2.61, 2.62, 2.62, 2.62, 2.62]}, "guest_off_its_site_Å": 0.01, "largest_move_of_a_host_atom_Å": 0.11, "the_cell's_moment_μB": 0, "highest_filled_orbital": {"eV": 0.39, "percent_on_the_guest": 9}, "lowest_empty_orbital": {"eV": 1.59, "percent_on_the_guest": 0}}}}}, "structure": {"host": {"relaxed_in": "r²SCAN+rVV10", "relaxed_by": "our DFT code", "cell": {"a": 3.305, "c": 13.093}, "sites": [["Mo", "2c", "1/3", "2/3", 0.25], ["Se", "4f", "1/3", "2/3", 0.6234]], "starting_structure": "a calculated one from the Materials Project"}, "defect_in_r²SCAN+rVV10": {"supercell_vectors_Å": [[9.916, 0.0, 0.0], [4.958, 8.588, 0.0], [0.0, 0.0, 13.093]], "the_16_nearest_atoms_from_the_guest_by_charge_Å": {"0, not settled": [["Se", -1.72, -0.99, 1.7], ["Se", -1.72, -0.99, -1.7], ["Se", 1.76, -0.99, -1.69], ["Se", 1.76, -0.99, 1.69], ["Se", 0.02, 2.02, -1.69], ["Se", 0.02, 2.02, 1.69], ["Mo", -3.32, 0.0, 0.0], ["Mo", -1.67, -2.87, 0.0], ["Mo", -1.64, 2.92, 0.0], ["Mo", 1.71, -2.87, 0.0], ["Mo", 3.35, -0.01, 0.0], ["Mo", 1.67, 2.91, 0.0], ["Se", 0.02, -3.79, -1.64], ["Se", 0.02, -3.79, 1.64], ["Se", -3.28, 1.92, 1.64], ["Se", -3.28, 1.92, -1.64]], "-1": [["Se", -1.72, -0.99, 1.7], ["Se", -1.72, -0.99, -1.7], ["Se", 1.75, -0.99, -1.7], ["Se", 1.75, -0.99, 1.7], ["Se", 0.01, 2.02, 1.7], ["Se", 0.01, 2.02, -1.7], ["Mo", -1.67, -2.87, 0.0], ["Mo", -3.33, 0.0, 0.0], ["Mo", 1.7, -2.87, 0.0], ["Mo", -1.64, 2.91, 0.0], ["Mo", 3.35, -0.01, 0.0], ["Mo", 1.66, 2.91, 0.0], ["Se", 0.02, -3.79, -1.64], ["Se", 0.02, -3.79, 1.64], ["Se", -3.28, 1.92, 1.64], ["Se", -3.28, 1.92, -1.64]], "-2": [["Se", -1.73, -0.98, -1.71], ["Se", -1.73, -0.99, 1.71], ["Se", 0.01, 2.0, 1.71], ["Se", 1.74, -0.98, -1.71], ["Se", 1.74, -0.98, 1.71], ["Se", 0.01, 2.01, -1.71], ["Mo", 1.69, -2.87, 0.0], ["Mo", -1.68, -2.87, 0.0], ["Mo", -1.64, 2.9, 0.0], ["Mo", -3.34, -0.01, 0.0], ["Mo", 1.65, 2.91, 0.0], ["Mo", 3.35, -0.01, 0.0], ["Se", 0.01, -3.79, -1.64], ["Se", 0.01, -3.79, 1.64], ["Se", -3.29, 1.92, 1.64], ["Se", -3.29, 1.92, -1.64]]}}}, "notes": {"on all the methods": ["Charges from +2 to −2 were calculated, in a supercell of 54 atoms whose images lie 9.9 Å apart. There, at one mean-value k-point, away from Γ, VASP relaxed 36 defect structures with PBEsol, and then, with r²SCAN+rVV10, the best at each charge that the defect held. A relaxation stops, often at its first step in the second functional, once it is predicted to gain under 4 meV more in the first or 8 meV in the second (16 after its first step), and that gain is counted. One that runs out of steps may have up to 50 meV left. The size correction (after Kumagai and Oba) uses a static permittivity of 6.8 to 16.4 by axis. That correction takes the crystal as uniform, and served for the search's comparisons of sites, structures and spins in PBEsol and r²SCAN+rVV10, and for relaxation energies. For the formation energies and levels it was then replaced, in each functional and supercell, by a like correction for a Gaussian charge in a stack of dielectric slabs, one for each layer, with 0.6 Å of vacuum between them and the same overall permittivities. That includes a dipole across the nearest gap between layers, whose size was matched to the far atoms' potentials. None of the tests against measurements used the slabs. Of the structures in PBEsol, 16 began from random distortions, at charges of +1, 0, −1 and −2. Where PBEsol left other forms near the best there, the lowest few were relaxed in r²SCAN+rVV10 too. That stage found no clearly lower state that is counted.", "An electron that might trap itself beside it wasn't sought.", "Only the nearest neighbours are listed, so longer bonds may be left out.", "Every value leaves out spin–orbit coupling, which in r²SCAN+rVV10 hardly changes the host's gap.", "The host was relaxed with its symmetry kept. On a coarser k-mesh that both codes took, VASP's gap with the supercell's PAW files differs from our DFT code's in HSE06 by −0.001 eV (−0.1%), and in DD-RSH-CAM by +0.014 eV (+1.0%).", "DD-RSH-CAM's share of exact exchange comes from the electronic permittivity in r²SCAN, and wasn't made self-consistent. Fitted to the screening in the random-phase approximation on r²SCAN's bands, its inverse range is 1.35 Å⁻¹.", "The search can still miss a lower structure. In 91 settled defects of a random sample, twelve further random starting structures at each charge that they held lowered the least energy at some Fermi level by over 0.1 eV in 11, in r²SCAN's first supercell. The median of those falls was 0.4 eV (17% of the gap), and the largest 1.9 eV. Counting unstable charges too, 27 of 424 states fell by over 0.1 eV. This record's values include no such further random structures.", "To scale any error here, 0.1 eV is 7.2% of this crystal's gap in HSE06. The tests and other runs of ours that the methods' notes cite mostly used earlier builds of the programs."], "on r²SCAN+rVV10": ["Aligned by the mean electrostatic potential, HSE06's valence-band top lies 0.24 eV below r²SCAN+rVV10's, and its conduction-band bottom 0.18 eV above r²SCAN+rVV10's, whose gap is 0.98 eV with the supercell's settings. Unless it is said below, a deep level stays put while those edges move, so its depth changes by that edge's shift.", "With r²SCAN+rVV10, VASP also relaxed the states that are stable or nearly so in a larger supercell, of 114 atoms whose images lie 14.4 Å apart, and corrected them likewise. That changed their energies by −0.15 eV at 0, −0.11 eV at −1 and −0.09 eV at −2. In that cell they and the perfect crystal were last relaxed with four k-points in place of one, which by itself changed their energies by up to 0.01 eV. The results include those changes, while the structures and the relaxation that follows a capture are the first cell's. Any other charge takes the change of the nearest one that was repeated. Counting from the valence-band top, the first cell alone gave (0/−1) at 0.25 eV; (−1/−2) at 0.60 eV.", "No positive state was found to be stable in the gap (though the crossing (+1/0) lies only 0.36 eV inside the valence band).", "At a charge of 0, it has 6 Se at 2.62 Å, where Mo had 6 Se at 2.53 Å. At a charge of −1, with one unpaired electron and 80% of the atoms' spin on six Mo and one Zr, it has 6 Se at 2.63 Å, where Mo had 6 Se at 2.53 Å. At a charge of −2, it has 6 Se at 2.63 Å, where Mo had 6 Se at 2.53 Å.", "At a charge of −1 the defect can capture an electron from the conduction-band bottom, which frees 0.78 eV. The atoms then move, by 0.4 amu^½ Å in mass-weighted distance, and give 0.02 eV to phonons, so the emission peaks at 0.76 eV. They relax too little within the cell for the phonons' energy to be told from noise, but by a classical estimate the band is 0.08 eV wide at half its height at 300 K. As it came, that energy is 28 meV, for a Huang–Rhys factor of 0.7, which is only for information. The two states' parabolas cross 7.0 eV up, which is the classical barrier to capture without light. Any error in HSE06's gap passes into these energies. This isn't the light of a transition within Zr's own d or f shells, which wasn't calculated. With so little relaxation the barrier can't be told from noise either. In our tests of an earlier version of this method in GaN, emission peaks were 0.15 to 0.9 eV too low, or 4 to 26% of its gap.", "Each layer's mean position in its plane was held, since in a supercell one defect can make whole layers slide, as it couldn't in a large crystal. Where Zr has a partly filled d or f shell, its levels are less sure, since r²SCAN misplaces such a shell. The spin isn't settled, since in the first supercell, with two unpaired electrons the charge of 0 lies only about 0.04 eV higher than with none. No sure result came of the search for a distortion that traps a hole at a charge of 0, so a lower state at a charge of +1 may have been missed.", "With the Fermi level at the valence-band top, the formation energy is 2.97 eV at a charge of +2. By these runs that charge is never stable, and in a larger cell the defect may not keep it.", "With the Fermi level less than 0.17 eV below the conduction-band bottom its energy is below zero, so it would form until it had pushed the Fermi level back.", "At a charge of +1, where it isn't stable, the last carriers may be the band's own, which only so small a cell holds near the defect.", "The chemical potentials rest on energies at 0 K in r²SCAN+rVV10, by our DFT code, of the elements, the host and any competing phases, each relaxed within its symmetry and searched for lower magnetic states in small cells. Those phases were picked from lists of known and predicted crystals by earlier calculations and learned potentials' estimates, so one may have been missed. Unmeasured cells that seem to be only the host with a little of the guest weren't counted.", "The formation energy depends only on the difference between the two chemical potentials, and other pairs may give the same."], "on HSE06": ["Our DFT code then relaxed the perfect cell and seven of the defect's structures in HSE06, on the same lattice but without dispersion forces. The perfect cell's atoms moved by up to 0.02 Å, which gained 0.16 eV, and the defect's structures were given the same moves beforehand. The valence-band top and the gap of 1.41 eV are HSE06's by our DFT code for the crystal's own cell, whose atoms were relaxed likewise, but on a k-mesh and with its symmetry kept. That widened the gap by 0.02 eV.", "At each structure's end our DFT code searched for a lower electronic state, with the net spin free. The atoms were held in that search, so it can miss a state that is lower only once they have moved. At a charge of +2 it found a state 0.11 eV lower, with a net moment of 0.0 μB, which isn't counted, since a carrier is in a band or a wide orbital there, which gains too much by exchange with itself in so small a cell. At a charge of 0 the state that counts is that search's, with opposed moments and no net spin, and lies 0.06 eV below the state with no net spin from which the search began, which is part of its gain on relaxing.", "At a charge of 0 the defect was also relaxed from the structure and spin that it has in DD-RSH-CAM, which gave no clearly lower state that it holds tightly.", "With r²SCAN+rVV10, VASP also relaxed the states that are stable or nearly so in a larger supercell, of 114 atoms whose images lie 14.4 Å apart, and corrected them likewise. That changed their energies by −0.15 eV at 0, −0.11 eV at −1 and −0.09 eV at −2. In that cell they and the perfect crystal were last relaxed with four k-points in place of one, which by itself changed their energies by up to 0.01 eV. HSE06 wasn't run in that cell, and its energies at those charges are given the same changes. Any other charge takes the change of the nearest one that was repeated.", "As the Fermi level rises through the gap, the defect's charge goes from 0 to −1, then −2. (0/−1) lies 0.19 eV above the valence-band top and 1.22 eV below the conduction-band bottom. (−1/−2) lies 0.51 eV above the valence-band top and 0.90 eV below the conduction-band bottom. No positive state was found to be stable in the gap (though the crossing (+1/0) lies only 0.22 eV inside the valence band).", "Counting from the valence-band top, the study from r²SCAN+rVV10's energies, in HSE06's gap of 1.39 eV on r²SCAN's structure, has (0/−1) at 0.29 eV; (−1/−2) at 0.62 eV.", "At a charge of 0, it has 6 Se at 2.60 to 2.63 Å, where Mo had 6 Se at 2.51 Å. At a charge of −1, with one unpaired electron and 48% of the atoms' spin on two Mo, it has 6 Se at 2.60 to 2.64 Å, where Mo had 6 Se at 2.51 Å. At a charge of −2, it has 6 Se at 2.62 Å, where Mo had 6 Se at 2.51 Å.", "The defect's own relaxation in HSE06 gained 0.02 eV at +2, 0.02 eV at +1, 0.06 eV at 0, 0.02 eV at −1 and 0.00 eV at −2.", "At a charge of −1 the defect can capture an electron from the conduction-band bottom, which frees 0.90 eV. The atoms then move, by 0.7 amu^½ Å in mass-weighted distance, and give 0.03 eV to phonons, so the emission peaks at 0.87 eV. They relax too little within the cell for the phonons' energy to be told from noise, but by a classical estimate the band is 0.10 eV wide at half its height at 300 K. As it came, that energy is 28 meV, for a Huang–Rhys factor of 1.1, which is only for information. The two states' parabolas cross 6.0 eV up, which is the classical barrier to capture without light. Any error in HSE06's gap passes into these energies. This isn't the light of a transition within Zr's own d or f shells, which wasn't calculated. With so little relaxation the barrier can't be told from noise either. This hybrid's light, as it's calculated here, wasn't checked against measurement.", "Each layer's mean position in its plane was held, since in a supercell one defect can make whole layers slide, as it couldn't in a large crystal. Where Zr has a partly filled d or f shell, its levels are less sure, since its starting structures and spins come from semilocal functionals, and a hybrid too can misplace such a shell. No sure result came of the search for a distortion that traps a hole at a charge of 0, so a lower state at a charge of +1 may have been missed."], "on DD-RSH-CAM": ["Our DFT code then relaxed the perfect cell and seven of the defect's structures in DD-RSH-CAM, on the same lattice but without dispersion forces. The perfect cell's atoms moved by up to 0.02 Å, which gained 0.14 eV, and the defect's structures were given the same moves beforehand. The valence-band top and the gap of 1.38 eV are DD-RSH-CAM's by our DFT code for the crystal's own cell, whose atoms were relaxed likewise, but on a k-mesh and with its symmetry kept. That widened the gap by 0.02 eV. DD-RSH-CAM's share of exact exchange falls from 100% at short range to 8% at long range, which is the inverse of the crystal's electronic permittivity, and is half way between at 0.4 Å. Where a band edge is made of d levels whose shell isn't full, DD-RSH-CAM's gap can be far too wide: by 1 to 3 eV in the monoxides from MnO to NiO (Liu et al., 2020, J. Phys.: Condens. Matter 32, 015502). In our tests it is 0.7 eV too wide in TiO₂, whose shell is empty, and in LiCoO₂, whose cobalt has no moment, it is 6.5 eV where HSE06 gives 4.2.", "At each structure's end our DFT code searched for a lower electronic state, with the net spin free. The atoms were held in that search, so it can miss a state that is lower only once they have moved. At a charge of +2 it found a state 0.07 eV lower, with a net moment of 0.0 μB, which isn't counted, since the host's atoms take moments in it.", "At a charge of 0 the defect was also relaxed from the structure and spin that it has in HSE06, which gave the state that counts, whose gain on relaxing is from there.", "With r²SCAN+rVV10, VASP also relaxed the states that are stable or nearly so in a larger supercell, of 114 atoms whose images lie 14.4 Å apart, and corrected them likewise. That changed their energies by −0.15 eV at 0, −0.11 eV at −1 and −0.09 eV at −2. In that cell they and the perfect crystal were last relaxed with four k-points in place of one, which by itself changed their energies by up to 0.01 eV. DD-RSH-CAM wasn't run in that cell, and its energies at those charges are given the same changes. Any other charge takes the change of the nearest one that was repeated.", "As the Fermi level rises through the gap, the defect's charge goes from 0 to −1, then −2. (0/−1) lies 0.22 eV above the valence-band top and 1.16 eV below the conduction-band bottom. (−1/−2) lies 0.52 eV above the valence-band top and 0.86 eV below the conduction-band bottom. No positive state was found to be stable in the gap (though the crossing (+1/0) lies only 0.19 eV inside the valence band).", "Counting from the valence-band top, the study from r²SCAN+rVV10's energies, in HSE06's gap of 1.4 eV, has (0/−1) at 0.29 eV; (−1/−2) at 0.62 eV. That puts (0/−1) 1.10 eV and (−1/−2) 0.78 eV below HSE06's conduction-band bottom.", "At a charge of 0, it has 6 Se at 2.60 to 2.63 Å, where Mo had 6 Se at 2.51 Å. At a charge of −1, with one unpaired electron and 68% of the atoms' spin on five Mo and one Zr, it has 6 Se at 2.61 Å, where Mo had 6 Se at 2.51 Å. At a charge of −2, it has 6 Se at 2.62 Å, where Mo had 6 Se at 2.51 Å.", "The defect's own relaxation in DD-RSH-CAM gained 0.01 eV at +2, 0.01 eV at +1, 0.00 eV at 0, 0.00 eV at −1 and 0.00 eV at −2.", "At a charge of −1 the defect can capture an electron from the conduction-band bottom, which frees 0.86 eV. The atoms then move, by 0.4 amu^½ Å in mass-weighted distance, and give 0.02 eV to phonons, so the emission peaks at 0.85 eV. They relax too little within the cell for the phonons' energy to be told from noise, but by a classical estimate the band is 0.07 eV wide at half its height at 300 K. As it came, that energy is 29 meV, for a Huang–Rhys factor of 0.6, which is only for information. The two states' parabolas cross 10.3 eV up, which is the classical barrier to capture without light. Any error in DD-RSH-CAM's gap passes into these energies. This isn't the light of a transition within Zr's own d or f shells, which wasn't calculated. With so little relaxation the barrier can't be told from noise either. This hybrid's light, as it's calculated here, wasn't checked against measurement.", "Each layer's mean position in its plane was held, since in a supercell one defect can make whole layers slide, as it couldn't in a large crystal. Where Zr has a partly filled d or f shell, its levels are less sure, since its starting structures and spins come from semilocal functionals, and a hybrid too can misplace such a shell. No sure result came of the search for a distortion that traps a hole at a charge of 0, so a lower state at a charge of +1 may have been missed."]}, "run_times": ["HSE06 single point, with a search for lower states, in our DFT code (54 atoms): 351 s on 8 vCPUs (AMD EPYC).", "HSE06 relaxation, with a search for lower states, in our DFT code, 7 runs (54 atoms): 194 to 5,081 s each on 8 vCPUs (AMD EPYC, Intel Xeon).", "HSE06 band edges of the host in our DFT code (6 atoms): 7 s on 16 vCPUs (AMD EPYC).", "HSE06 relaxation of the host's own cell in our DFT code (6 atoms): 10 s on 8 vCPUs (AMD EPYC).", "HSE06 band edges of the host in our DFT code (6 atoms): 25 s on 8 vCPUs (Intel Xeon).", "DD-RSH-CAM single point, with a search for lower states, in our DFT code, 2 runs (54 atoms): 311 to 367 s each on 8 vCPUs (AMD EPYC, Intel Xeon).", "DD-RSH-CAM relaxation, with a search for lower states, in our DFT code, 8 runs (54 atoms): 278 to 5,214 s each on 8 vCPUs (AMD EPYC, Intel Xeon).", "DD-RSH-CAM band edges of the host in our DFT code (6 atoms): 7 s on 16 vCPUs (AMD EPYC).", "DD-RSH-CAM relaxation of the host's own cell in our DFT code (6 atoms): 13 s on 8 vCPUs (AMD EPYC).", "DD-RSH-CAM band edges of the host in our DFT code (6 atoms): 30 s on 8 vCPUs (Intel Xeon).", "HSE06 single point, with a search for lower states, in our DFT code (54 atoms): 13 s on one H100.", "HSE06 single point of a reference in our DFT code, 2 runs (1 to 2 atoms): 11 to 18 s each on 8 vCPUs (AMD EPYC).", "r²SCAN+rVV10 single point, with a search for lower states, in our DFT code, 4 runs (54 atoms): 124 to 585 s each on 8 vCPUs (AMD EPYC, Intel Xeon).", "r²SCAN+rVV10 single point of a reference in our DFT code, 2 runs (1 to 2 atoms): 4 to 15 s each on 8 vCPUs (AMD EPYC, Intel Xeon).", "G₀W₀ of the host in our DFT code (6 atoms): 16 s on 16 vCPUs (AMD EPYC).", "G₀W₀ of a doped supercell in our DFT code, 2 runs (54 atoms): 91 to 101 s each on 16 vCPUs (AMD EPYC, Intel Xeon)."]}